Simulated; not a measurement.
{"series": "Permittivity and gap: rutile TiO₂, as a (101) film strained towards the lattice of RuO₂", "what_changes": "the share of the misfit", "about": "These values are gathered from the members' own records, and the series may have further members that aren't given here. A pair of members is compared in the methods that have both. The methods disagree on it if two put it in opposite orders, each by more than any stated margin, and it's otherwise too close to tell if one is within that margin. Signs are counted likewise. A percentage is null where the mean size is within the margin. Agreement between methods doesn't show that they're right.", "quantities": [{"quantity": "1000 over the static permittivity normal to the film", "methods_and_checks": ["DFT in VASP at 0 K, in small ordered cells, from structures that the learned potential PET-MAD proposed. Each functional has its own relaxations. A ferroelectric cell's permittivity is that of one frozen domain. So a dopant or strain that makes it more polar can lower it here, and yet raise it at room temperature, by bringing the Curie point nearer. No such permittivity has a check against measurements. Of the checks against measurements that bear on such cells, r²SCAN+rVV10 passed 1 and missed 3, as the members' records say. Undoped rutile TiO₂ is much too soft here. Its permittivity in r²SCAN+rVV10 is about 270 along a and 440 along c, against a measured 90 and 167 at room temperature, and 115 and 251 at 4 K (Samara and Peercy). So it probably turns polar too readily with strain or dopants. In PBEsol even the stress-free crystal distorts, by its vibration at (½, ½, ¼), which the real one doesn't."], "members": [{"member": "0%", "note": "Its own record lists a doubt.", "r²SCAN+rVV10": 2.6, "PBEsol": 1.4, "LDA": 3.4}, {"member": "25%", "note": "Its own record lists a doubt.", "r²SCAN+rVV10": 2.8, "PBEsol": 1.1, "LDA": 3.6}, {"member": "50%", "note": "Its own record lists a doubt.", "r²SCAN+rVV10": 2.9, "PBEsol": 1.3, "LDA": 3.7}, {"member": "100%", "note": "Its own record lists a doubt.", "r²SCAN+rVV10": 3.1, "PBEsol": 1.6, "LDA": 3.9}], "agreement": {"margin": 0.3, "all methods": {"on_each_member's_sign": {"agree": 4, "disagree": 0}, "on_each_pair's_order": {"agree": 0, "disagree": 0, "too_close_to_tell": 6}}, "PBEsol against r²SCAN+rVV10": {"on_each_member's_sign": {"agree": 4, "disagree": 0}, "on_each_pair's_order": {"agree": 0, "disagree": 0, "too_close_to_tell": 6}, "mean_difference": -1.5, "mean_absolute_difference_as_percent_of_the_mean_size": 52.6, "mean_absolute_difference_in_changes_between_members_as_percent_of_their_mean_size": null}, "LDA against r²SCAN+rVV10": {"on_each_member's_sign": {"agree": 4, "disagree": 0}, "on_each_pair's_order": {"agree": 1, "disagree": 0, "too_close_to_tell": 5}, "mean_difference": 0.8, "mean_absolute_difference_as_percent_of_the_mean_size": 28.1, "mean_absolute_difference_in_changes_between_members_as_percent_of_their_mean_size": null}}}, {"quantity": "1000 over the mean static permittivity", "methods_and_checks": ["DFT in VASP at 0 K, in small ordered cells, from structures that the learned potential PET-MAD proposed. Each functional has its own relaxations. A ferroelectric cell's permittivity is that of one frozen domain. So a dopant or strain that makes it more polar can lower it here, and yet raise it at room temperature, by bringing the Curie point nearer. No such permittivity has a check against measurements. Of the checks against measurements that bear on such cells, r²SCAN+rVV10 passed 1 and missed 3, as the members' records say. Undoped rutile TiO₂ is much too soft here. Its permittivity in r²SCAN+rVV10 is about 270 along a and 440 along c, against a measured 90 and 167 at room temperature, and 115 and 251 at 4 K (Samara and Peercy). So it probably turns polar too readily with strain or dopants. In PBEsol even the stress-free crystal distorts, by its vibration at (½, ½, ¼), which the real one doesn't."], "members": [{"member": "0%", "note": "Its own record lists a doubt.", "r²SCAN+rVV10": 3.1, "PBEsol": 2.1, "LDA": 4.1}, {"member": "25%", "note": "Its own record lists a doubt.", "r²SCAN+rVV10": 3.5, "PBEsol": 1.7, "LDA": 4.5}, {"member": "50%", "note": "Its own record lists a doubt.", "r²SCAN+rVV10": 3.9, "PBEsol": 2.1, "LDA": 4.9}, {"member": "100%", "note": "Its own record lists a doubt.", "r²SCAN+rVV10": 4.5, "PBEsol": 2.7, "LDA": 5.5}], "agreement": {"margin": 0.3, "all methods": {"on_each_member's_sign": {"agree": 4, "disagree": 0}, "on_each_pair's_order": {"agree": 4, "disagree": 1, "too_close_to_tell": 1}}, "PBEsol against r²SCAN+rVV10": {"on_each_member's_sign": {"agree": 4, "disagree": 0}, "on_each_pair's_order": {"agree": 4, "disagree": 1, "too_close_to_tell": 1}, "mean_difference": -1.6, "mean_absolute_difference_as_percent_of_the_mean_size": 42.7, "mean_absolute_difference_in_changes_between_members_as_percent_of_their_mean_size": 52.2}, "LDA against r²SCAN+rVV10": {"on_each_member's_sign": {"agree": 4, "disagree": 0}, "on_each_pair's_order": {"agree": 6, "disagree": 0}, "mean_difference": 1.0, "mean_absolute_difference_as_percent_of_the_mean_size": 26.7, "mean_absolute_difference_in_changes_between_members_as_percent_of_their_mean_size": 0.0}}}, {"quantity": "the permittivity between fields of ±1 MV/cm normal to the film", "methods_and_checks": ["DFT in VASP at 0 K, in small ordered cells, from structures that the learned potential PET-MAD proposed. Each functional has its own relaxations. Of the checks against measurements that bear on such cells, r²SCAN+rVV10 passed none and missed 1, as the members' records say."], "members": [{"member": "0%", "note": "Its own record lists a doubt.", "r²SCAN+rVV10": 273.0, "PBEsol": 366.0, "LDA": 238.0}, {"member": "25%", "note": "Its own record lists a doubt.", "r²SCAN+rVV10": 265.0, "PBEsol": 352.0, "LDA": 231.0}, {"member": "50%", "note": "Its own record lists a doubt.", "r²SCAN+rVV10": 258.0, "PBEsol": 340.0, "LDA": 226.0}, {"member": "100%", "note": "Its own record lists a doubt.", "r²SCAN+rVV10": 249.0, "PBEsol": 323.0, "LDA": 218.0}], "agreement": {"margin": 7.1, "all methods": {"on_each_member's_sign": {"agree": 4, "disagree": 0}, "on_each_pair's_order": {"agree": 4, "disagree": 0, "too_close_to_tell": 2}}, "PBEsol against r²SCAN+rVV10": {"on_each_member's_sign": {"agree": 4, "disagree": 0}, "on_each_pair's_order": {"agree": 5, "disagree": 0, "too_close_to_tell": 1}, "mean_difference": 84.0, "mean_absolute_difference_as_percent_of_the_mean_size": 32.2, "mean_absolute_difference_in_changes_between_members_as_percent_of_their_mean_size": 78.5}, "LDA against r²SCAN+rVV10": {"on_each_member's_sign": {"agree": 4, "disagree": 0}, "on_each_pair's_order": {"agree": 4, "disagree": 0, "too_close_to_tell": 2}, "mean_difference": -33.0, "mean_absolute_difference_as_percent_of_the_mean_size": 12.6, "mean_absolute_difference_in_changes_between_members_as_percent_of_their_mean_size": 17.7}}}, {"quantity": "the gap, in eV", "methods_and_checks": ["DFT in VASP at 0 K, in small ordered cells, from structures that the learned potential PET-MAD proposed. Each functional has its own relaxations, but for the hybrids and any G₀W₀, which are on the r²SCAN+rVV10 structures. Of the checks against measurements that bear on such cells, HSE06 passed 1 and missed none, as the members' records say."], "members": [{"member": "0%", "note": "Its own record lists a doubt.", "r²SCAN+rVV10": 2.21, "PBEsol": 1.87, "LDA": 1.84, "HSE06": 3.4, "dielectric-dependent hybrid": 3.0}, {"member": "25%", "note": "Its own record lists a doubt.", "r²SCAN+rVV10": 2.21, "PBEsol": 1.86, "LDA": 1.84, "HSE06": 3.41, "dielectric-dependent hybrid": 3.01}, {"member": "50%", "note": "Its own record lists a doubt.", "r²SCAN+rVV10": 2.23, "PBEsol": 1.87, "LDA": 1.85, "HSE06": 3.42, "dielectric-dependent hybrid": 3.02}, {"member": "100%", "note": "Its own record lists a doubt.", "r²SCAN+rVV10": 2.25, "PBEsol": 1.87, "LDA": 1.86, "HSE06": 3.43, "dielectric-dependent hybrid": 3.02}], "agreement": {"margin": 0.02, "all methods": {"on_each_member's_sign": {"agree": 4, "disagree": 0}, "on_each_pair's_order": {"agree": 0, "disagree": 0, "too_close_to_tell": 6}}, "PBEsol against r²SCAN+rVV10": {"on_each_member's_sign": {"agree": 4, "disagree": 0}, "on_each_pair's_order": {"agree": 0, "disagree": 0, "too_close_to_tell": 6}, "mean_difference": -0.357, "mean_absolute_difference_as_percent_of_the_mean_size": 16.1, "mean_absolute_difference_in_changes_between_members_as_percent_of_their_mean_size": 92.9}, "LDA against r²SCAN+rVV10": {"on_each_member's_sign": {"agree": 4, "disagree": 0}, "on_each_pair's_order": {"agree": 0, "disagree": 0, "too_close_to_tell": 6}, "mean_difference": -0.377, "mean_absolute_difference_as_percent_of_the_mean_size": 17.0, "mean_absolute_difference_in_changes_between_members_as_percent_of_their_mean_size": 50.0}, "HSE06 against r²SCAN+rVV10": {"on_each_member's_sign": {"agree": 4, "disagree": 0}, "on_each_pair's_order": {"agree": 1, "disagree": 0, "too_close_to_tell": 5}, "mean_difference": 1.19, "mean_absolute_difference_as_percent_of_the_mean_size": 53.5, "mean_absolute_difference_in_changes_between_members_as_percent_of_their_mean_size": 42.9}, "dielectric-dependent hybrid against r²SCAN+rVV10": {"on_each_member's_sign": {"agree": 4, "disagree": 0}, "on_each_pair's_order": {"agree": 0, "disagree": 0, "too_close_to_tell": 6}, "mean_difference": 0.787, "mean_absolute_difference_as_percent_of_the_mean_size": 35.4, "mean_absolute_difference_in_changes_between_members_as_percent_of_their_mean_size": 64.3}}}]}